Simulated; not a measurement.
{"step": "Al(iPr-amd)Cl* → AlCl* + iPr-amd*", "abbreviations": {"iPr-amd": "N,N'-diisopropylacetamidinate, C8H17N2"}, "face": "θ-CuAl₂(101)", "about": "Part of a network of reactions for the thermal atomic layer deposition of CuAl2 on itself. The slab was cut from the crystal at rev-vdW-DF2's lattice (a = 6.044, c = 4.870 Å), and is 6.3 Å thick, with its lowest 42% of atoms held and Al and Cu outermost. In rev-vdW-DF2 its surface energy is 20% above that of the lowest face that was tried, (001), at chemical potentials midway between those of the film's equilibria with its two neighbouring solids. In rev-vdW-DF2's tests of this slab with Cl, CO and an adatom, a finer k-mesh than the energies' moved an energy of adsorption by up to 0.03 eV (2.5%), a wider cell (where the site was the same) by 0.01 eV (1.1%), and more held layers by 0.11 eV (10.4%), where the percentages are of those energies' mean size. By rev-vdW-DF2's static energies this ending would take up more Al even at the film's Al-poor limit, so a lone fragment here binds to a face that would probably be partly covered. The film is taken to be this form of the crystal, though it may grow in another, or be amorphous.", "method": "Plane-wave PAW DFT in our DFT code. rev-vdW-DF2 made the structures and vibrations, from starts that learned potentials proposed, and r²SCAN+rVV10, optB88-vdW and RPBE are single points on those structures. optB88-vdW is close kin to rev-vdW-DF2, so their agreement shows little, and RPBE has no dispersion, so it binds large fragments too weakly. A star marks what is adsorbed. Each fragment is alone in its cell on a clean face, where a film that grows is crowded and rough. Energies are electronic, with no zero-point energy unless they say so. The slab is Al64Cu32, with its lowest 40 atoms held, in a cell of 1.88 nm² by 25 Å, with a dipole correction. Its k-mesh is 2×2 shifted for structures and 2×2 shifted for energies, which are extrapolated from a Gaussian smearing of 0.2 eV. Each energy had a search for lower electronic states. rev-vdW-DF2's also tested for a magnet, and the other methods have spin only where it found one. Wavenumbers are with the slab held still, so by the reduced mass the stretch of a bond to one of its atoms is too low, by up to about half where that atom is much the lighter. Reactants and products are each at their lowest found, and apart, from runs that aren't among those timed here. Atoms count as bonded within 1.22 times the sum of their covalent radii plus 0.1 Å, and hollows of different stacking aren't told apart.", "search": "The learned potential PET-MAD began 32 scans, and refined the lowest, which it also tried at 24 other places. Another learned potential climbed from 32 copies of the lowest tops. DFT tried 4 of the lowest paths, and a lower one may exist. Moves between sites and conformers are taken to be faster than the step. One calculator jumped between all these structures, which is the likely cause of any warning on its trajectory's energy.", "known_errors": ["Against 15 barriers of small molecules on Ru, Rh, Ir and NiAl, derived from measurements (three are those of functionals that match molecular beams, one of them RPBE), the mean absolute error was 0.41 eV (46% of the mean size) in rev-vdW-DF2, 0.50 (55%) in r²SCAN+rVV10, 0.35 (39%) in optB88-vdW and 0.16 (18%) in RPBE. On average rev-vdW-DF2 put the 7 from the gas 0.56 eV (77%) too low, the 5 splittings on the surface 0.29 eV (31%) too low and the 3 recombinations 0.28 eV (22%) too high. In rev-vdW-DF2, 29 differences between them of over 0.2 eV (0.87 on average) were 58% off, and 86% had the right sign. So rev-vdW-DF2 missed our pass mark (0.2 eV and 25%, with differences under 50% off and 85% right in sign). RPBE met it. Trends between faces are barely tested. No measured case had a halogen, a precursor or a large ligand, or was on Mo or a silicide.", "In all 26 whole reactions that were checked against tabulated enthalpies (of metal halides, carbonyls and RuO₄), all four methods put the way from the gaseous precursor to the film too far uphill, by a mean 1.6 to 1.9 eV a molecule (47% to 57% of the mean size). Their spread doesn't show this error, and how it's shared among the steps is unknown.", "A random 162 steps were searched again on PET-MAD alone, about three times as hard and from another seed. In rev-vdW-DF2 its top was over 0.1 eV lower (about 14% of a typical barrier) in 24, and that much higher in 11. Only 10 of the lower ones were converged saddles that lead to the products, and those were at most 0.5 eV lower.", "As a test of the program alone, VASP made r²SCAN+rVV10 single points on the same structures for 1099 steps of smaller fragments without spin. Its barriers differed from our DFT code's by a mean 0.004 eV (0.6% of their mean size), and by at most 0.03."], "outcome": "The top is a saddle that was converged on DFT's forces, with a negative curvature along its mode. DFT relaxations from its two sides gave the structures before and after it. Those could stop at 0.05 eV/Å, so either may be a shelf and no true minimum.", "top_above_the_reactants_eV": {"r²SCAN+rVV10": 1.5, "optB88-vdW": 1.38, "RPBE": 1.4}, "reaction_energy_eV": {"rev-vdW-DF2": 0.42, "r²SCAN+rVV10": 0.52, "optB88-vdW": 0.51, "RPBE": 0.34, "range": "0.18 eV, 40% of their mean size (0.10 eV without RPBE)", "signs": "agree"}, "rates": {"about": "By transition-state theory, at kT/h over the highest in free energy of the top and the two sides, with no tunnelling, diffusion or count of equivalent paths. Where two fragments meet, a constant is per site, and is to be multiplied by both coverages. The adsorbate's atoms vibrate harmonically on a rigid slab, with imaginary modes and those under 50 cm⁻¹ raised to that, which understates the entropy of what is loosely bound.", "°C": [200, 300, 400], "forward": {"rev-vdW-DF2_zero_point_change_to_the_top_eV": -0.03, "rev-vdW-DF2_prefactor_over_the_top_at_300_°C_per_s": "4.2e+12", "log10_rate_constant_per_s": {"rev-vdW-DF2": [-1.7, 0.8, 2.6], "r²SCAN+rVV10": [-3.1, -0.4, 1.6], "optB88-vdW": [-1.8, 0.7, 2.5], "RPBE": [-2.0, 0.6, 2.4], "range": [1.4, 1.2, 1.0], "range_without_RPBE": [1.4, 1.2, 1.0]}}, "backward": {"rev-vdW-DF2_zero_point_change_to_the_top_eV": 0.0, "rev-vdW-DF2_prefactor_over_the_top_at_300_°C_per_s": "4.6e+11", "log10_rate_constant_per_s": {"rev-vdW-DF2": [1.6, 3.3, 4.6], "r²SCAN+rVV10": [1.3, 3.1, 4.3], "optB88-vdW": [2.4, 4.0, 5.1], "RPBE": [0.4, 2.4, 3.7], "range": [2.0, 1.6, 1.4], "range_without_RPBE": [1.1, 0.9, 0.8]}}}, "in_rev-vdW-DF2": {"apart": {"Al(iPr-amd)Cl*": "Al to 1 Al and 1 Cu; N to 1 Al", "AlCl*": "Al to 5 Al and 1 Cu", "iPr-amd*": "C to 1 Al; N to 1 Al and 1 Cu; N to 1 Al"}, "along_the_path": {"before": {"eV_against_the_top_on_the_structures_mesh": -1.23, "parting_Al1–N7_Å": 1.95, "bonded": "Al to 1 Al and 1 Cu; N to 1 Al"}, "top": {"eV_against_the_top_on_the_structures_mesh": 0.0, "parting_Al1–N7_Å": 3.33, "bonded": "Al to 2 Al and 1 Cu; N to 1 Al and 1 Cu"}, "after": {"eV_against_the_top_on_the_structures_mesh": -0.7, "parting_Al1–N7_Å": 5.4, "bonded": "Al to 5 Al and 1 Cu; C to 1 Al; N to 1 Al; N to 1 Al and 1 Cu"}}, "at_the_top": {"bonds_to_the_slab_Å": {"Al1–Cu(s)": [2.33], "Al1–Al(s)": [2.71, 2.87], "N18–Al(s)": [1.93], "N18–Cu(s)": [2.14]}, "own_bonds_Å": {"C2–C6": 1.51, "C6–N7": 1.29, "N7–C8": 1.48, "C8–C10": 1.52, "C8–C14": 1.54, "C6–N18": 1.42, "N18–C19": 1.51, "C19–C21": 1.53, "C19–C25": 1.53, "Al1–Cl29": 2.13}, "bader_charge_e": -0.51, "bader_charges_e": {"Al1": 1.12, "C2": 0.0, "C6": 0.96, "N7": -1.15, "C8": 0.34, "C10": 0.01, "C14": 0.02, "N18": -1.32, "C19": 0.3, "C21": 0.01, "C25": 0.01, "Cl29": -0.81}, "work_function_eV": {"clean": 4.58, "with_it": 4.16}, "d_band_centre_of_the_bonded_atoms_when_clean_eV": -3.3, "largest_move_of_a_slab_atom_Å": 0.25, "wavenumbers_cm-1": "21i 37 45 53 70 78 93 96 110 114 121 137 158 168 173 203 218 224 231 271 291 315 326 370 394 430 453 488 514 550 613 662 788 793 859 894 904 906 919 935 948 1004 1015 1090 1104 1113 1116 1143 1154 1205 1279 1285 1330 1333 1338 1345 1349 1362 1366 1413 1418 1421 1427 1428 1432 1442 1444 1452 1458 1575 2858 2893 2904 2930 2934 2946 2954 2983 2996 2998 3000 3008 3014 3015 3020 3038 3068", "structure_Å": "Al1 0.00 0.00 1.56; C2 0.33 -5.49 3.06; H3 1.38 -5.77 2.90; H4 -0.30 -6.29 2.67; H5 0.18 -5.41 4.15; C6 0.05 -4.18 2.35; N7 0.76 -3.11 2.47; C8 1.86 -3.11 3.45; H9 2.35 -4.10 3.46; C10 2.92 -2.09 3.07; H11 3.36 -2.34 2.09; H12 2.50 -1.07 3.02; H13 3.73 -2.09 3.81; C14 1.30 -2.82 4.85; H15 0.84 -1.82 4.87; H16 0.55 -3.55 5.16; H17 2.12 -2.84 5.59; N18 -1.04 -4.14 1.43; C19 -2.40 -4.20 2.07; H20 -3.09 -4.11 1.21; C21 -2.63 -3.00 2.99; H22 -1.96 -3.03 3.86; H23 -3.67 -3.00 3.35; H24 -2.45 -2.05 2.46; C25 -2.76 -5.50 2.79; H26 -3.84 -5.51 2.97; H27 -2.26 -5.59 3.76; H28 -2.52 -6.38 2.18; Cl29 0.12 0.52 3.62; Al(s) 1.40 -0.25 -0.75; Cu(s) -1.29 -0.50 -0.32; Al(s) -1.27 2.04 -0.02; Cu(s) -0.78 -5.49 -0.22; Al(s) -0.72 -2.82 0.06"}}, "notes": ["Whatever has over nine atoms other than H is in a wider cell than the rest. Each energy is taken against its own cell's clean slab."], "run_times": ["a search for a fragment's poses with the learned potential PET-MAD (125 atoms): 1,126 s on 16 vCPUs (AMD EPYC).", "a search for a step's saddles with the learned potential PET-MAD (125 atoms): 3,099 s on 16 vCPUs (AMD EPYC).", "rev-vdW-DF2 search for a saddle and its ends in our DFT code, with the learned potential PET-MAD choosing the steps, 2 runs (125 atoms): 2,219 to 2,500 s each on 16 vCPUs (AMD EPYC, Intel Xeon).", "rev-vdW-DF2 relaxation of a slab in our DFT code (96 atoms): 142 s on 16 vCPUs (Intel Xeon).", "rev-vdW-DF2 single point on a slab in our DFT code, with a search for lower electronic states, 3 runs (96 to 125 atoms): 40 to 200 s each on 16 vCPUs (AMD EPYC, Intel Xeon).", "r²SCAN+rVV10 single point on a slab in our DFT code, with a search for lower electronic states, 2 runs (96 to 125 atoms): 136 to 319 s each on 16 vCPUs (Intel Xeon).", "optB88-vdW single point on a slab in our DFT code, with a search for lower electronic states, 2 runs (96 to 125 atoms): 31 to 84 s each on 16 vCPUs (AMD EPYC, Intel Xeon).", "RPBE single point on a slab in our DFT code, with a search for lower electronic states, 2 runs (96 to 125 atoms): 27 to 106 s each on 16 vCPUs (AMD EPYC, Intel Xeon).", "searches for saddles and their ends with a learned potential, and not DFT (125 atoms): 24 s on one shared H100.", "rev-vdW-DF2 force constants of an adsorbate by finite differences in our DFT code, 5 runs (125 atoms): 816 to 2,835 s each on 16 vCPUs (AMD EPYC, Intel Xeon)."]}